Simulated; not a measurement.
{"formula": "MgP2", "space_group": "P4_32_12", "property": "surface energy and band edges", "of": {"face": "(1 0 0)", "termination": "P, with P at 0.13 Å and Mg at 0.39 Å beneath it as cut"}, "method": {"name": "r²SCAN on a slab, with HSE06 for the band edges that are marked so", "program": "dft", "known_error": "In our tests on ten faces, ionisation energies were on average 0.4 eV off in HSE06 and 0.8 in r²SCAN, and up to 1.1 and 1.7 too low (MgO), and seven faces' affinities 0.3 and 0.4 eV off on average, and up to 0.9 and 1.2; the surface energy is untested."}, "notes": ["The band edges given are the crystal's own.", "Broken P–P bonds may be left dangling, and a face that rebonds can have a far lower energy and other band edges.", "The surface stress is rough: in our test on one face of a metal, it went from 0.8 to 1.9 N/m with the mesh and the thickness.", "The cut breaks 7.7 Mg–P (2.55 to 2.57 Å) and 3.8 P–P (2.17 to 2.22 Å) bonds per nm², for the two new faces together.", "The slab is bare and stoichiometric. A learned potential (PET-OMat) chose its cut and starting positions, from which r²SCAN relaxed it, with its middle held. A reconstruction may have been missed.", "The remaining notes are on the crystal's structure and ground state.", "The gap in r²SCAN is typically 20 to 30% too narrow, by our tests."], "caution": "Some of these results are doubtful; see the notes after them.", "values": {"surface_energy_J_per_m2": 0.93, "ionisation_energy_eV": 5.18, "electron_affinity_eV": 3.52, "ionisation_energy_hse06_eV": 5.41, "electron_affinity_hse06_eV": 3.25, "work_function_eV": 4.44, "gap_at_face_eV": 0.0, "tensile_surface_stress_averaged_over_directions_N_per_m": 0.9, "outer_atoms_move_out_from_slab_middle_A": {"P": -0.43}}, "structure": {"cell": {"a": 5.31, "c": 19.639}, "sites": [["Mg", "8b", 0.1256, 0.3535, 0.1991], ["P", "8b", 0.0191, 0.0225, 0.6272], ["P", "8b", 0.196, 0.7199, 0.436]], "relaxed_in": "r²SCAN", "starting_structure": "a guess, made by putting other elements into another crystal's structure, and relaxing or resizing it with learned potentials", "slab": {"atoms": 72, "thickness_A": 15.9, "surface_cell": {"a": 5.31, "b": 19.64, "gamma": 90.0}}}, "ground_state": {"method": "r²SCAN", "program": "dft", "energy_above_hull_meV_per_atom": 60, "magnetic_order": "none"}, "notes_on_the_results": {"notes": ["Relaxing moves P atoms by up to 1.6 Å, so the values are of a face that has rearranged, and may no longer end as it was cut.", "The face has states of its own at the Fermi level. Moments or a larger reconstruction could open a gap and lower the energy.", "HSE06 was run on a mesh that is coarse for a slab with no gap, so its band edges are less sure.", "Another cut of this face gives 1.03 J/m²."]}, "run_times": {"this_property": ["The learned potential PET-OMat, first guess at the structure, which DFT may not use (24 atoms): 13 s on 4 vCPUs (AMD EPYC).", "The learned potential PET-OMat, screening and relaxations of candidate slabs, 4 runs: from 2.1 min (at most 128 atoms, 1 face) to 11 min (at most 128 atoms, 13 faces) on 16 vCPUs (AMD EPYC), summing to 20 min.", "r²SCAN relaxation in a fixed cell, 13 runs (cell with vacuum): from 13 s (24 atoms, 16 k-points, 5 steps) to 2.2 min (72 atoms, 10 k-points, 13 steps) on 16 vCPUs (AMD EPYC), summing to 13 min.", "r²SCAN single point, 5 runs (24 atoms): from 20 s (9 k-points, cell with vacuum) to 49 s (84 k-points) on 4 vCPUs (AMD EPYC), summing to 2.6 min.", "r²SCAN single point, 15 runs: from 15 s (48 atoms, 8 k-points, cell with vacuum) to 2.0 min (72 atoms, 33 k-points, cell with vacuum) on 16 vCPUs (AMD EPYC), summing to 13 min.", "r²SCAN single point with band energies, 3 runs (cell with vacuum): from 59 s (48 atoms, 16 k-points, bands at 24 k-points) to 3.0 min (72 atoms, 33 k-points, bands at 13 k-points) on 16 vCPUs (AMD EPYC), summing to 6.1 min.", "r²SCAN single point with band energies, 2 runs (24 atoms, bands at 1 k-point): 13 s (16 k-points) and 15 s (18 k-points) on 4 vCPUs (AMD EPYC).", "HSE06 single point with band energies (24 atoms, 18 k-points, bands at 3 k-points): 46 s on 16 vCPUs (AMD EPYC).", "HSE06 single point, 5 runs (cell with vacuum): from 28 s (24 atoms, 9 k-points) to 5.5 min (48 atoms, 8 k-points) on 16 vCPUs (AMD EPYC), summing to 15 min.", "Together these used 18 vCPU-hours.", "These runs were for 5 cuts of its faces together."]}}